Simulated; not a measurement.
{"formula": "Sr9Pb3N2", "space_group": "P-3m1", "property": "orbital make-up of the electronic states", "method": {"name": "r²SCAN, with Löwdin's projections of the states", "program": "our DFT code", "known_error": "In our tests on 61 crystals, our DFT code and VASP agreed within 0.05 eV on a centre and 1 point on a share nine times in ten, but another choice of orbitals often changes a share by 10 to 60% of itself, and typically moves a centre by 0.1 eV, or by 0.3 for an early metal's d and 0.7 for a metal's p."}, "notes": ["Our DFT code projects the states on free atoms' orbitals, made orthogonal by Löwdin's method, and our own script averages over energy, so counts and shares are approximate.", "A shell's centre is the mean energy of the middle 80% of its filled states, over all its element's atoms, and its marks are the means around their 10% and 90% points. Its count includes its share of the bonds, so a formally empty shell has one too.", "What a shell has below the lowest energy that is counted, as in the 2s bands of N, O and F, is left out, so its count can be short.", "Energies are from the Fermi level, and states are counted down to −12 eV, or −17 for Pb 6s. A shell may have gaps between its marks, so its centre is a mean and needn't be a level. Weight in a distant band can pull a mark far out, and the centre too.", "Densities of states are of both spins, and are converged to about 5%, except beside narrow peaks and in dips. Those at the Fermi level are averaged over about 0.1 eV, so beside a steep edge they take in its tail.", "The rest of the states lies in shells that aren't named, such as most elements' outer s, or in no orbital, as between the atoms. Most metals' empty p shells aren't projected on, so their neighbours' counts and shares take in part of that weight.", "The empty d shell of Sr is projected on for the shares, and not for the counts.", "The d shell of Sr is wide enough to take in part of the neighbours' states, so its weight at the Fermi level can be too high.", "These states are calculated without spin–orbit coupling, which would split Pb 6p.", "The remaining notes are on the crystal's structure and ground state.", "r²SCAN can give a metal moments that are too large, or that the real one lacks, and can choose the wrong order."], "values": {"filled_shells": {"Pb 6s": {"electrons_per_atom": 1.8, "centre_eV": -7.6, "lower_mark_eV": -7.8, "upper_mark_eV": -7.1}, "Pb 6p": {"electrons_per_atom": 4.3, "centre_eV": -0.7, "lower_mark_eV": -1.8, "upper_mark_eV": -0.2}, "N 2p": {"electrons_per_atom": 4.9, "centre_eV": -1.61, "lower_mark_eV": -2.2, "upper_mark_eV": -0.9}}, "states_at_the_fermi_level_per_eV_per_atom": 0.47, "mean_states_per_eV_per_atom_in_ranges_from_the_fermi_level": {"−1.5 to 0 eV": 0.93, "−0.3 to 0 eV": 1.02, "0 to 0.3 eV": 0.22, "0 to 1.5 eV": 0.11}, "shares_at_the_fermi_level_percent": {"Pb 6p": 50, "Sr 4d": 41, "N 2p": 2, "the rest": 6}, "states_at_the_fermi_level_per_eV_per_atom_of_its_element": {"Sr 4d": 0.3, "Pb 6s": 0.004, "Pb 6p": 1.1, "N 2p": 0.081}}, "structure": {"cell": {"a": 7.481, "c": 9.189}, "sites": [["Sr", "3e", 0.5, 0, 0], ["Sr", "6i", 0.1749, 0.8251, 0.3213], ["Pb", "1a", 0, 0, 0], ["Pb", "2d", "1/3", "2/3", 0.6629], ["N", "2d", "1/3", "2/3", 0.1706]], "relaxed_in": "r²SCAN", "starting_structure": "a calculated one from the Alexandria database"}, "ground_state": {"method": "r²SCAN", "program": "our DFT code", "energy_above_hull_meV_per_atom": 0, "magnetic_order": "ferromagnetic"}, "notes_on_the_results": {"notes": ["Within 1.5 eV of the Fermi level the density of states, per eV and atom and averaged over about 0.1 eV, is highest (1.19) at −0.25 eV. It stays above half of that from −1.68 to −0.03 eV, which reaches beyond those 1.5 eV. Unaveraged, it is under 0.002, as in a gap or a very light band, from about +0.48 to +0.78 eV.", "The remaining notes are on the crystal's structure and ground state.", "Spin–orbit coupling takes the ground state's density of states at the Fermi level from 0.47 to 0.34 per eV per atom."]}, "run_times": {"this_property": ["Our DFT code, r²SCAN single point with density of states, 2 runs (14 atoms, 144 k-points, 700-point k-mesh for the density of states, spin-polarised): 39 s to 1.9 min each on 16 vCPUs.", "Of these, the runs added for the analysis of the shells (methods run: r²SCAN) used 10 vCPU-minutes.", "Of these, the runs added for the analysis of the Fermi level (methods run: r²SCAN) used 31 vCPU-minutes.", "A calculation may also rest on runs that weren't added for it."]}}